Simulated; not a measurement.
{"formula": "Ti8Al2C3N3", "space_group": "P-3m1", "property": "relaxed structure and formation energy", "method": {"name": "r²SCAN", "program": "dft", "known_error": "On alloys and other crystals with few anions or none in our tests, it missed measured formation enthalpies by 0.05 eV per atom and volumes by 1.5% on average. Its competing phases and elements may have used any of our builds. Put on one zero, their energies agreed within 0.13 meV per atom in nine of ten, but about one magnetic run in fifty ended in another state."}, "notes": ["A learned potential took the relaxation's first steps, and DFT finished it. No distortion of lower symmetry was looked for, except any that an order of spins or orbitals brings, so the crystal may be unstable against one.", "The hull is built from a list of measured and predicted phases of these elements, in the same method. Most of those were relaxed by a learned potential and then loosely by DFT, which in a few left the potential's cell as it was.", "In our tests the cohesive energies of 22 transition metals missed by 0.4 eV per atom on average, and a compound carries its elements' errors in proportion.", "The states at the Fermi level are averaged over about 0.1 eV.", "A label such as Ti1 counts that element's sites, in the structure's order.", "The formation energy is relative to ω-Ti (lower in r²SCAN than its usual form), fcc Al, graphite and N₂ molecules.", "Our list of phases has no other structure of this formula, so none was compared."], "structure": {"cell": {"a": 3.031, "c": 23.427}, "sites": [["Ti", "2c", 0, 0, 0.1552], ["Ti", "2c", 0, 0, 0.3482], ["Ti", "2d", "1/3", "2/3", 0.0516], ["Ti", "2d", "1/3", "2/3", 0.447], ["Al", "2d", "1/3", "2/3", 0.2527], ["C", "1a", 0, 0, 0], ["C", "2d", "1/3", "2/3", 0.8909], ["N", "1b", 0, 0, 0.5], ["N", "2d", "1/3", "2/3", 0.6041]], "relaxed_in": "r²SCAN", "before_relaxation": {"source": "a calculated one from the Open Quantum Materials Database", "space_group": "P-3m1", "cell": {"a": 3.038, "c": 23.41}, "sites": [["Ti", "2c", 0, 0, 0.1553], ["Ti", "2c", 0, 0, 0.3473], ["Ti", "2d", "1/3", "2/3", 0.0517], ["Ti", "2d", "1/3", "2/3", 0.4468], ["Al", "2d", "1/3", "2/3", 0.2521], ["C", "1a", 0, 0, 0], ["C", "2d", "1/3", "2/3", 0.8913], ["N", "1b", 0, 0, 0.5], ["N", "2d", "1/3", "2/3", 0.6051]]}}, "values": {"formation_energy_eV_per_atom": -1.263, "energy_above_hull_meV_per_atom": 23, "cohesive_energy_eV_per_atom": 6.38, "band_gap_eV": 0.0, "states_at_fermi_level_per_eV_per_atom": 0.38, "unenhanced_sommerfeld_coefficient_mJ_per_K2_per_mol_of_atoms": 0.9, "density_g_per_cm3": 4.59, "volume_Å3_per_atom": 11.65, "magnetic_order": "none", "dimensions_of_bonding": 3, "is_polar": false, "nearest_neighbours_Å": {"Ti–C": 2.06, "Ti–N": 2.08, "Ti–Al": 2.84}, "neighbours": {"Ti1": "3 C at 2.06 Å, 3 Al at 2.88 Å and 9 Ti (3 at 2.99 and 6 at 3.03 Å)", "Ti2": "3 N at 2.08 Å, 3 Al at 2.84 Å and 9 Ti (3 at 2.90 and 6 at 3.03 Å)", "Ti3": "6 C (3 at 2.13 and 3 at 2.21 Å) and 12 Ti (3 at 2.98, 3 at 2.99 and 6 at 3.03 Å) [TiC₆ octahedron]", "Ti4": "6 N (3 at 2.12 and 3 at 2.15 Å) and 12 Ti (3 at 2.90, 6 at 3.03 and 3 at 3.04 Å) [TiN₆ octahedron]", "Al": "6 Ti (3 at 2.84 and 3 at 2.88 Å) and 6 Al at 3.03 Å [anticuboctahedron]", "C1 and C2": "6 Ti at 2.06 to 2.21 Å", "N1": "6 Ti at 2.15 Å", "N2": "6 Ti (3 at 2.08 and 3 at 2.12 Å)"}, "lowest_mixture_of_other_formulas": [{"formula": "Ti6C3N2", "space_group": "C2/m", "share_of_atoms": 0.688, "formation_energy_eV_per_atom": -1.376, "structure_is_by_analogy": true}, {"formula": "TiAl3", "space_group": "I4/mmm", "share_of_atoms": 0.125, "formation_energy_eV_per_atom": -0.44}, {"formula": "AlTi4N3", "space_group": "P6_3/mmc", "share_of_atoms": 0.125, "formation_energy_eV_per_atom": -1.639, "structure_is_from": "the Materials Project"}, {"formula": "Ti2AlN", "space_group": "P6_3/mmc", "share_of_atoms": 0.062, "formation_energy_eV_per_atom": -1.288, "structure_is_from": "the Materials Project"}], "energy_above_that_mixture_meV_per_atom": 23}, "notes_on_the_results": {"notes": ["Through its 0 to 6 C and 0 to 6 N, each Ti shares edges with 3 to 12 Ti, and corners with 6 to 9 Ti (Ti–C/N–Ti 94 to 180°). That count leaves out Al.", "No lower state came from starting with parallel spins. The first, coarse run had moments, which died in the relaxation."]}, "run_times": {"relaxation_and_ground_state": ["The learned potential PET-MAD, first guess at the structure, which DFT may not use (16 atoms): 18 s on 4 vCPUs (AMD EPYC).", "r²SCAN single point, 2 runs (16 atoms): 11 s (225 k-points, light settings) and 17 s (64 k-points, spin-polarised) on 4 vCPUs (AMD EPYC).", "r²SCAN single point, 3 runs (16 atoms): from 8 s (576 k-points) to 11 s (225 k-points, spin-polarised, light settings) on 16 vCPUs (AMD EPYC), summing to 27 s.", "r²SCAN relaxation, 2 runs (16 atoms, 288 k-points, spin-polarised, 5 steps): 17 s each on 16 vCPUs (AMD EPYC).", "r²SCAN single point with band energies (16 atoms, 338 k-points, bands at 167 k-points): 11 s on 16 vCPUs (AMD EPYC).", "Together these used 22 vCPU-minutes."]}}